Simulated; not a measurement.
{"title": "Selective deposition: a molecule's loss from a full layer of MeSO₃H [methanesulfonic acid] on bare Cu(111), by H₂ [hydrogen]", "notation": "A star marks what is bound to the surface. Where an atom or a bond is called the face's, it may be the layer's.", "scope": "Only a few sorts of loss were searched, and “the by-product” is whatever leaves the layer. The co-reactant has to react within the layer. Any that splits elsewhere on the metal and diffuses in is left out. No other isomer of what leaves was searched.", "series": [{"series": "Selective deposition: a molecule's loss from a layer of MeSO₃H [methanesulfonic acid] on each surface, by H₂ [hydrogen]", "what_changes": "the surface"}, {"series": "Selective deposition: a molecule's loss from a layer of each inhibitor on bare Cu(111), by H₂ [hydrogen]", "what_changes": "the inhibitor"}, {"series": "Selective deposition: a molecule's loss from a layer of MeSO₃H [methanesulfonic acid] on bare Cu(111), by each co-reactant", "what_changes": "the co-reactant"}], "method": {"slab": "The slab was cut from the bulk crystal, with 4 atomic layers. The lowest 2 are held at the bulk's places. Its pattern was then repeated in a wider cell. It carries a layer of CH₃SO₃ from MeSO₃H, held by O–Cu bonds (MeSO₃H → CH₃SO₃* + ½ H₂), with 8 in the cell, or 5.4 per nm². Learned potentials proposed that packing, and it's full by our own criterion. For each sort of loss up to three molecules were tried, from the half that the potential finds better held (or the nearest pairs, for a disulfide), and the easiest is given. A weaker one may go sooner, and the last ones later. For this record DFT relaxed all but the 54 held atoms of the slab's 172 (Cu₁₀₈C₈H₂₄S₈O₂₄), in a periodic cell of 13.08 by 13.08 Å at 120° (1.48 nm²) that is 27.5 Å high.", "dft": "Plane-wave PAW DFT, with a cutoff of 540 eV (around which the plane waves fade out), a 2×2 mesh of k-points shifted from Γ by 0.5 and 0.5 of a step, Gaussian smearing of 0.2 eV and a dipole correction. Each gas is one molecule in a box, at the same cutoff. Structures were converged on r²SCAN+rVV10's own forces, to 0.03 eV/Å unless a doubt says otherwise, by our optimiser, in which a learned potential only chooses the next point. Each energy is then a single point with a search for lower electronic states, magnetic ones included. The values in optB88-vdW, rev-vdW-DF2 and RPBE are such single points on r²SCAN+rVV10's structures, and not those methods' own minima or saddles. RPBE has no dispersion term, so can put a state that dispersion binds, as it does a large adsorbed molecule, far too high.", "search_for_poses": "The bound state is the lowest unreacted one that the searches for reactions met, so only places near the reacting sites were tried.", "search_for_reactions": "The sorts of reaction were chosen by rule, from the molecule's groups and the face's sites. Each was searched with the potential PET-MAD (PET-MAD-S 1.6, learned from r²SCAN without spin), with D3(BJ) added, from many docked starts at a few sites of each kind, by climbing from half-made bonds and by driving them. DFT followed the likeliest paths of the likeliest sorts, going by their tops and by how firmly their products are held. A product is its own path's, and a lower one may lie at another site. A saddle has a negative curvature in DFT, and was followed down on both sides. No barrier was searched for between the gas, the bound state and a path's own start. A lower path, or another reaction altogether, may exist.", "warnings": "The optimiser's points go through the program's interface for dynamics, which can warn of a trajectory's energy whenever the search jumps to an unrelated structure. A real change of electronic state at a given structure shows against its single point, and is then listed as a doubt.", "states": "All of these are r²SCAN+rVV10's, unless a key names another method. An atom's number is its place in the cell, and a bonded neighbour is any atom within about 1.3 times the sum of the covalent radii, which at a saddle can be a mere contact. Energies count from the surface before the step, with any arriving gas far away. An imaginary wavenumber is from DFT's curvature along a direction that the optimiser's model gave, so its size is a lower limit. Where a molecule has no bound empty level, its LUMO is a state of its box. A d band's centre is taken from 10 eV below the Fermi level to 5 eV above. The dipole is the whole cell's, and is positive where its positive end is on top. Lists of vibrations hold the other atoms still, and so can give a smaller imaginary one. Positions are those of the molecule and the atoms that hold it, with the vacuum along +z."}, "known_errors": ["This method's transition states missed our check against measurements: r²SCAN+rVV10 put 18 of 19, mostly of small molecules on silicon and metals, lower against the gas than experiments do, and was off by 0.38 eV on average (76% of their mean size, or 3.7 decades in a rate at 250 °C), and rev-vdW-DF2 by 0.30 eV (59%). A second check judged r²SCAN+rVV10's mean errors by pass marks that we fixed beforehand. Its measurements are mostly of small molecules, and its desorptions mostly of weakly bound ones, near 200 K. The 55 free-energy barriers to desorption from metals were 22% off, mostly too high, which passes, but is no better than guessing one value for all (rev-vdW-DF2 was 30% off, mostly too low, and misses). Without Au and Ag r²SCAN+rVV10's error is 32%, which would miss. The 31 on bare oxides and graphite were 18% off, which passes (rev-vdW-DF2 was 29% off, and misses). The 20 prefactors of desorption were 1.5 decades off, mostly too high, which only just passes, but is no better than guessing one value for all. The 16 free-energy barriers to a first reaction on metals were 26% off, mostly too low, which misses (rev-vdW-DF2 was 26% off, mostly too low, and misses). The 14 free-energy barriers to a layer's decomposition on metals were 51% off, mostly too high, which misses, and is no better than guessing one value for all (rev-vdW-DF2 was 50% off, and misses). The worst was four times too high, in a perfect layer that left its fragments no free site, and 3 more layers gave no value. The 10 chances that a precursor reacts at a collision were 4.2 decades off, too high in 8, which misses, and is no better than guessing one value for all (rev-vdW-DF2 was 4.0 decades off, too high in 8, and misses). About half of those references are our estimates from the dose that saturates a face, whereas the calculation is for its best site. The 12 chances that H₂ or CH₄ reacts at a collision with a metal were 1.6 decades off, too high in 12, which passes (rev-vdW-DF2 was 1.0 decades off, too high in 10, and passes). The 43 full layers' densities were 27% off, which misses. On metals the outcome was right for 42 of 43 molecules that react on heating, and 18 of 27 that leave whole, which misses. Another 5 of its slowest cases hadn't ended. No rate was checked for a precursor of Mo, Ru or Hf, on a native oxide, or for any precursor on a layer.", "Outside the rates, energies are electronic ones, extrapolated to no smearing, with no zero-point, thermal or entropy terms and no spin–orbit coupling. They hold for this slab and coverage, and the slab's size wasn't varied for this case.", "The layer is one small, perfect patch, and its neighbours' rearranging adds noise to every energy. A molecule beside a gap, a step or an earlier loss may go much sooner. One that has made further bonds to the face or to its neighbours, which this layer leaves out, may go much later.", "These are calculated steps on ideal slabs, and no forecast of whether or where a film grows, even where the methods agree. A rule that we built on such steps called 22 of 50 published cases of selective deposition rightly (44%), where always saying “no selectivity” gets 25."], "doubts": ["Some of these results are doubtful; see the notes after them."], "binding": {"value": {"quantity": "adsorption energy, which is negative where it binds. With its sign turned it's the barrier to desorption, if none lies in the way of adsorption"}, "held_by": "no bond or hydrogen bond, going by distances", "shortest_distances_Å": {"its H to the face's Cu": 1.76}, "its_most_stretched_bond": "H–H, by 5%", "states": {"the surface alone": {"bonded_neighbours_Å": {"Cu106": "9 Cu at 2.44 to 2.54"}, "bader_charges_e": {"Cu106": 0.04}, "work_function_eV": 4.07, "d_band_centres_from_the_fermi_level_eV": {"Cu106": -2.65}, "dipole_e_Å": 0.71}, "the free molecule": {"bonded_neighbours_Å": {"H173": "H174 0.74", "H174": "H173 0.74"}, "bader_charges_e": {"H173": 0.0, "H174": 0.0}, "homo_lumo_gap_eV": {"r²SCAN+rVV10": 10.91}}, "the bound molecule": {"bonded_neighbours_Å": {"Cu106": "H174 1.76, H173 1.79, 9 Cu at 2.45 to 2.57", "H173": "H174 0.78, Cu106 1.79", "H174": "H173 0.78, Cu106 1.76"}, "bader_charges_e": {"Cu106": 0.11, "H173": 0.05, "H174": 0.01, "sum over the atoms from the gas": 0.06}, "work_function_eV": 4.03, "dipole_e_Å": 0.74}}, "vibrations": {"method": "r²SCAN+rVV10, harmonic, with imaginary wavenumbers written as negative", "moving_atoms": "H2O2", "zero_point_energy_less_the_reactants_eV": 0.16, "wavenumbers_per_cm": [3840, 1062, 907, 897, 749, 532, 490, 420, 414, 359, 345, 310]}, "positions_Å": "Cu106 5.08 8.79 12.11; H173 4.98 9.15 13.86; H174 5.22 8.41 13.82"}, "reactions": [{"sort": "the group's replacement by the co-reactant", "equation": "CH₃O₃S* + H₂ → MeSO₃H + H*", "reacting_bonds": {"where_the_path's_search_began": "at a Cu atom bonded to nine Cu and one O, for the first molecule that was tried", "bonds_to_form": ["H174–O143"], "bonds_to_break": ["H173–H174"], "pairs_that_the_search_drew_together": ["H173–Cu99"], "bonds_free_to_break_or_stay": ["O143–Cu99", "O144–Cu100", "O145–Cu82"]}, "outcome": "One saddle was found on the path.", "values": [{"quantity": "barrier, from the bound molecule to the highest saddle"}, {"quantity": "energy of the highest saddle, from the reactants apart", "eV": {"optB88-vdW": 0.71, "rev-vdW-DF2": 0.65, "RPBE": 0.93}}, {"quantity": "reaction energy with all the products on the surface, from the reactants apart"}, {"quantity": "reaction energy with the by-product in the gas, from the reactants apart"}, {"quantity": "desorption energy of the by-product, which includes the surface's relaxation afterwards, with no barrier searched for"}], "states": [{"state": "the path's start", "is": "a minimum", "energy_eV": 0.26, "lengths_Å": {"H174–O143": 2.44, "H173–H174": 0.79, "H173–Cu99": 1.71, "O143–Cu99": 3.93, "O144–Cu100": 2.01, "O145–Cu82": 2.03}, "other_bonds_since_the_reactants": "Cu99–H174 formed"}, {"state": "the saddle", "is": "a saddle", "lengths_Å": {"H174–O143": 1.28, "H173–H174": 1.0, "H173–Cu99": 1.64, "O143–Cu99": 3.22, "O144–Cu100": 2.08, "O145–Cu82": 2.09}, "angles_deg": {"H173–H174–O143": 165, "Cu99–O143–H174": 24}, "imaginary_wavenumber_per_cm": 957, "bonded_neighbours_Å": {"Cu82": "O145 2.09, 9 Cu at 2.47 to 2.54", "Cu99": "H173 1.64, 9 Cu at 2.47 to 2.54", "Cu100": "O144 2.08, 9 Cu at 2.48 to 2.54", "O143": "S142 1.50", "O144": "S142 1.46, Cu100 2.08", "O145": "S142 1.47, Cu82 2.09", "H173": "H174 1.00, Cu99 1.64", "H174": "H173 1.00"}, "bader_charges_e": {"Cu82": 0.19, "Cu99": 0.11, "Cu100": 0.17, "O143": -1.32, "O144": -1.37, "O145": -1.37, "H173": -0.31, "H174": 0.42}, "work_function_eV": 3.98, "dipole_e_Å": 0.78}, {"state": "the path's end", "is": "a minimum", "lengths_Å": {"H174–O143": 1.04, "H173–H174": 3.0, "H173–Cu99": 1.66, "O143–Cu99": 3.8, "O144–Cu100": 2.15, "O145–Cu82": 2.25}, "bonded_neighbours_Å": {"Cu82": "H173 1.77, 9 Cu at 2.50 to 2.60", "Cu99": "H173 1.66, 9 Cu at 2.45 to 2.55", "Cu100": "O144 2.15, 9 Cu at 2.48 to 2.53", "O143": "H174 1.04, S142 1.54", "O144": "S142 1.46, Cu100 2.15", "O145": "S142 1.45", "H173": "Cu99 1.66, Cu94 1.67, Cu82 1.77", "H174": "O143 1.04"}, "bader_charges_e": {"Cu82": 0.24, "Cu99": 0.13, "Cu100": 0.15, "O143": -1.35, "O144": -1.37, "O145": -1.38, "H173": -0.29, "H174": 0.67}, "work_function_eV": 4.02, "dipole_e_Å": 0.76, "other_bonds_since_the_reactants": "Cu82–H173, Cu94–H173 and Cu95–O120 formed, and Cu108–O120 parted"}, {"state": "the surface after the step", "is": "a minimum", "lengths_Å": {"H173–Cu99": 1.71}, "bonded_neighbours_Å": {"Cu82": "H173 1.70, 9 Cu at 2.47 to 2.54", "Cu99": "H173 1.71, 9 Cu at 2.48 to 2.58", "Cu100": "9 Cu at 2.44 to 2.52", "H173": "Cu82 1.70, Cu99 1.71, Cu94 1.72"}, "bader_charges_e": {"Cu82": 0.12, "Cu99": 0.19, "Cu100": 0.03, "H173": -0.29}, "work_function_eV": 4.29, "dipole_e_Å": 0.53, "other_bonds_since_the_reactants": "Cu82–H173, Cu94–H173 and Cu95–O120 formed, and Cu108–O120 parted"}, {"state": "the leaving gas", "is": "a molecule of CH₄SO₃", "lengths_Å": {"H174–O143": 0.97}, "bonded_neighbours_Å": {"O143": "H174 0.97, S142 1.61", "O144": "S142 1.43", "O145": "S142 1.42", "H174": "O143 0.97"}, "bader_charges_e": {"O143": -1.24, "O144": -1.38, "O145": -1.37}, "homo_lumo_gap_eV": {"r²SCAN+rVV10": 7.47}}], "vibrations_at_its_top": {"method": "r²SCAN+rVV10, harmonic, with imaginary wavenumbers written as negative", "moving_atoms": "CH5O3S", "zero_point_energy_less_the_reactants_eV": 0.07, "wavenumbers_per_cm": [3176, 3159, 3052, 1560, 1425, 1419, 1400, 1347, 1232, 1164, 1159, 1029, 978, 963, 776, 755, 556, 525, 508, 483, 369, 358, 262, 203, 177, 160, 128, 109, 83, -965]}, "positions_Å": {"the saddle": "Cu82 -1.41 5.00 12.13; Cu99 -3.62 6.26 12.10; Cu100 -1.45 7.54 12.11; C141 -0.46 6.40 16.41; S142 -1.27 6.35 14.87; O143 -2.74 6.36 15.19; O144 -0.90 7.56 14.12; O145 -0.93 5.12 14.16; H146 -0.76 5.53 16.97; H147 -0.73 7.34 16.89; H148 0.61 6.38 16.21; H173 -3.66 5.30 13.42; H174 -3.32 5.89 14.16", "the surface after the step": "Cu82 -1.45 5.05 12.14; Cu94 -3.60 3.80 12.20; Cu99 -3.60 6.29 12.14; Cu100 -1.42 7.51 12.06; H173 -2.86 5.08 13.09"}}], "notes_on_the_results": {"doubts": ["The layer is crowded, in that its weakest molecule gains 0.5 eV less than a lone one in r²SCAN+rVV10. Any one molecule's loss can relieve that, so a fast loss may only thin the layer."]}, "run_times": ["r²SCAN+rVV10 relaxation, with the learned potential PET-MAD choosing the steps, 6 runs (165 to 174 atoms): 185 to 502 s each on 16 vCPUs (AMD EPYC, Intel Xeon).", "r²SCAN+rVV10 single point, with a search for lower electronic states, 9 runs (165 to 174 atoms): 1,301 to 1,899 s each on 16 vCPUs (AMD EPYC, Intel Xeon).", "r²SCAN+rVV10 relaxation of a molecule in the DFT code, with the learned potential PET-MAD choosing the steps, 2 runs (2 to 9 atoms): 13 to 59 s each on 8 vCPUs (AMD EPYC, Intel Xeon).", "r²SCAN+rVV10 single point of a molecule in the DFT code, with a search for lower electronic states, 2 runs (2 to 9 atoms): 18 to 105 s each on 8 vCPUs (AMD EPYC, Intel Xeon).", "search for the step's paths with the learned potential PET-MAD and D3(BJ) (174 atoms): 4,680 s on 32 vCPUs (Intel Xeon).", "r²SCAN+rVV10 search for saddles and their ends in the DFT code, with the learned potential PET-MAD choosing the steps (174 atoms): 3,438 s on 16 vCPUs (Intel Xeon).", "anneals by molecular dynamics, and relaxations with a learned potential, and not DFT (165 atoms): 70 s on one shared H100.", "rev-vdW-DF2 single point of a molecule in the DFT code, with a search for lower electronic states, 2 runs (2 to 9 atoms): 10 to 33 s each on 8 vCPUs (AMD EPYC, Intel Xeon).", "optB88-vdW single point of a molecule in the DFT code, with a search for lower electronic states, 2 runs (2 to 9 atoms): 10 to 36 s each on 8 vCPUs (AMD EPYC, Intel Xeon).", "RPBE single point of a molecule in the DFT code, with a search for lower electronic states, 2 runs (2 to 9 atoms): 6 to 22 s each on 8 vCPUs (AMD EPYC, Intel Xeon).", "rev-vdW-DF2 single point, with a search for lower electronic states (172 atoms): 854 s on 16 vCPUs (Intel Xeon).", "optB88-vdW single point, with a search for lower electronic states (172 atoms): 601 s on 16 vCPUs (AMD EPYC).", "RPBE single point, with a search for lower electronic states (172 atoms): 590 s on 16 vCPUs (AMD EPYC).", "rev-vdW-DF2 single points on 4 structures in the DFT code, with a search for lower electronic states (174 atoms): 3,399 s on 16 vCPUs (Intel Xeon).", "optB88-vdW single points on 4 structures in the DFT code, with a search for lower electronic states (174 atoms): 2,618 s on 16 vCPUs (AMD EPYC).", "RPBE single points on 4 structures in the DFT code, with a search for lower electronic states (174 atoms): 6,948 s on 16 vCPUs (Intel Xeon).", "r²SCAN+rVV10 force constants by finite differences in the DFT code, 7 runs (165 to 174 atoms): 665 to 8,786 s each on 16 vCPUs (AMD EPYC, Intel Xeon).", "r²SCAN+rVV10 force constants by finite differences in the DFT code, 2 runs (2 to 9 atoms): 25 to 810 s each on 8 vCPUs (AMD EPYC, Intel Xeon)."]}